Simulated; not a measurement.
{"formula": "Zn2PdO4", "space_group": "Imma", "property": "lattice thermal conductivity", "of": {"temperature_K": 600}, "method": {"name": "the phonons' Boltzmann equation with three-phonon, four-phonon and isotope scattering, and wave-like tunnelling between branches, on forces from r²SCAN", "program": "The DFT code, phono3py 4.13 and FourPhonon 1.3, with our own scripts for the force constants", "known_error": "In our test of r²SCAN near 300 K on 44 crystals that are bonded in three dimensions, it lay typically 13% above single crystals' measured values and 50% above polycrystals', and one in ten was off by a factor of 2."}, "notes": ["The crystal is taken as perfectly ordered, and any mixing of its elements on one kind of site, as in a solid solution, would usually lower the conductivity, and greatly if their masses differ widely.", "The conductivity is a mean over directions, for the perfect lattice as it is at 0 K, whether or not that survives to this temperature.", "The force constants were fitted to the forces in 100 randomly displaced supercells, without the long-range forces of Born charges, for which the crystal's gap in r²SCAN is too narrow.", "The strongest bonds set the cubic forces' share, which says little of a loosely held atom.", "The carriers' medians are weighted by the heat that each mode carries, and that of the free path needn't be the product of the other two. These medians follow whichever modes still carry the heat, so more scattering can raise them.", "Branches are counted from the lowest at each wavevector.", "The phonons' mesh has 630 wavevectors, and a listed mode's share of the heat is that of all its equivalent wavevectors together. The modes nearest Γ also stand for the longer waves that the mesh misses, so their shares, and those of the lowest frequencies, depend on the mesh.", "Tunnelling between branches is in the conductivity, and is left out of the shares of the heat and of the medians.", "An element's sites are numbered in the order in which the structure lists them.", "Wavevectors q are in the reciprocal axes of the conventional cell.", "The remaining notes are on the crystal's structure and ground state.", "The gap of an oxide of Zn, Cd, In or tetravalent Sn in r²SCAN is often half the real one."], "caution": "The crystal's structure or ground state is in some doubt; see the notes after the results.", "values": {"conductivity_W_per_m_K": 7.4, "conductivity_by_axis_W_per_m_K": {"a": 6.0, "b": 9.6, "c": 6.5}, "isotopically_pure_conductivity_W_per_m_K": 7.4, "conductivity_in_100_nm_grains_W_per_m_K": 4.6, "conductivity_by_axis_within_one_100_nm_grain_W_per_m_K": {"a": 4.0, "b": 6.2, "c": 3.7}, "frequency_below_which_heat_is_carried_in_100_nm_grains_cm-1": {"50%": 77, "90%": 257}, "percent_of_heat_by_the_lowest_three_branches_in_100_nm_grains": 68, "lattice_thermal_diffusivity_mm2_per_s": 2.1, "isochoric_heat_capacity_MJ_per_m3_K": 3.51, "heat_carriers": {"median_free_path_nm": 46, "median_speed_km_per_s": 3.0, "median_lifetime_ps": 14, "percent_of_heat_capacity_that_carries_half_the_heat": 0.5}, "frequency_below_which_heat_is_carried_cm-1": {"50%": 59, "90%": 199}, "percent_of_heat_by_frequency_cm-1": {"0 to 50": 39, "50 to 100": 40, "100 to 150": 8, "150 to 200": 4, "200 to 250": 3, "250 to 300": 3, "over 300": 5}, "percent_of_heat_by_branch": {"1": 24, "2": 41, "3": 16, "4": 4, "5": 1, "6": 1, "7 to 42": 15}, "modes_that_carry_the_most_heat": [{"branch": 2, "at": "q = (0, 0, 1/5)", "equivalent_wavevectors": 2, "frequency_cm-1": 26, "speed_km_per_s": 3.3, "lifetime_ps": 170, "percent_of_heat": 4.6}, {"branch": 2, "at": "q = (0, 1/7, 0)", "equivalent_wavevectors": 2, "frequency_cm-1": 27, "speed_km_per_s": 3.4, "lifetime_ps": 130, "percent_of_heat": 3.9}, {"branch": 2, "at": "q = (1/9, 0, 1/5)", "equivalent_wavevectors": 4, "frequency_cm-1": 30, "speed_km_per_s": 3.0, "lifetime_ps": 72, "percent_of_heat": 2.5}, {"branch": 2, "at": "q = (1/9, 1/7, 1/5)", "equivalent_wavevectors": 8, "frequency_cm-1": 43, "speed_km_per_s": 3.4, "lifetime_ps": 31, "percent_of_heat": 2.5}, {"branch": 3, "at": "q = (0, 1/7, 0)", "equivalent_wavevectors": 2, "frequency_cm-1": 53, "speed_km_per_s": 6.6, "lifetime_ps": 22, "percent_of_heat": 2.5}, {"branch": 1, "at": "q = (1/9, 1/7, 0)", "equivalent_wavevectors": 4, "frequency_cm-1": 33, "speed_km_per_s": 3.2, "lifetime_ps": 55, "percent_of_heat": 2.3}, {"branch": 3, "at": "q = (1/9, 1/7, 0)", "equivalent_wavevectors": 4, "frequency_cm-1": 61, "speed_km_per_s": 6.0, "lifetime_ps": 15, "percent_of_heat": 2.2}, {"branch": 2, "at": "q = (1/9, 1/7, 0)", "equivalent_wavevectors": 4, "frequency_cm-1": 34, "speed_km_per_s": 3.5, "lifetime_ps": 41, "percent_of_heat": 2.0}], "heat_capacity_weighted_anharmonic_linewidth_percent_of_frequency": 3.4, "cubic_forces_at_classical_thermal_displacements_percent_of_harmonic": 23, "four_phonon_percent_of_heat_carrying_phonons_scattering": 13, "tunnelling_percent_of_conductivity": 6}, "structure": {"cell": {"a": 5.881, "b": 6.044, "c": 8.653}, "sites": [["Zn", "4c", 0.25, 0.25, 0.25], ["Zn", "4e", 0, 0.25, 0.6475], ["Pd", "4a", 0, 0, 0], ["O", "8h", 0, 0.0176, 0.2315], ["O", "8i", 0.2284, 0.25, -0.0008]], "relaxed_in": "r²SCAN", "starting_structure": "a guess, made by putting other elements into another crystal's structure, and relaxing or resizing it with learned potentials"}, "ground_state": {"method": "r²SCAN", "program": "dft", "energy_above_hull_meV_per_atom": 19, "magnetic_order": "none"}, "notes_on_the_results": {"notes": ["The conductivity would be 15% higher without four-phonon scattering, and unchanged in the relaxation-time approximation.", "Our own correction for the longest sound waves, which phono3py's mesh samples poorly, gives 15% of the conductivity.", "The grains' walls are taken to scatter every phonon. The conductivity in grains includes 0.47 W/(m K) of tunnelling, which was calculated again with the walls' scattering added to the modes' widths. The values by axis within one grain include tunnelling.", "Tunnelling isn't calculated again for the mean values without four-phonon scattering and with one isotope of each element, but is held at 0.47 W/(m K).", "By the fitted force constants, the lowest optical mode at Γ is 98 cm⁻¹, with 85% of its kinetic energy on Zn (85% on Zn1) and 12% on Pd; and the lowest mode of the waves that double the cell, at q = (0, 1/2, 1/2), is 72 cm⁻¹, moving the atoms mostly along a, with 79% of its kinetic energy on Zn (70% on Zn1) and 16% on O (14% on O1). A mode can be low because its atoms are heavy, so these shares needn't show which atom is held most loosely.", "A separate calculation of its harmonic spectrum, by frozen waves, found no imaginary mode at its own wavevectors.", "The remaining notes are on the crystal's structure and ground state.", "The crystal lies 19 meV per atom above another structure of this formula, one from Alexandria in space group P4_122."]}, "run_times": {"this_property": ["Drawing of randomly displaced supercells: 2 s on 4 vCPUs (AMD EPYC).", "r²SCAN single point, 104 runs: from 14 s (42 atoms, 36 k-points) to 65 s (70 atoms, 4×4×4 k-mesh) on 16 vCPUs (AMD EPYC), summing to 48 min.", "phono3py and FourPhonon, phonon Boltzmann transport with three-phonon scattering and randomly sampled four-phonon processes, after a fit of force constants to given forces (14 atoms, 630 three-phonon q-points): 5.2 min on 16 vCPUs (AMD EPYC).", "Together these used 14 vCPU-hours."]}}